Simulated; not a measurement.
{"formula": "UOCl4", "space_group": "I4/m", "property": "orbital make-up of the electronic states", "method": {"name": "r²SCAN+rVV10, with Löwdin's projections of the states", "program": "our DFT code", "known_error": "In our tests on 61 crystals, our DFT code and VASP agreed within 0.05 eV on a centre and 1 point on a share nine times in ten, but another choice of orbitals often changes a share by 10 to 60% of itself, and typically moves a centre by 0.1 eV, or by 0.3 for an early metal's d and 0.7 for a metal's p."}, "notes": ["Our DFT code projects the states on free atoms' orbitals, made orthogonal by Löwdin's method, and our own script averages over energy, so counts and shares are approximate.", "A shell's centre is the mean energy of the middle 80% of its filled states, over all its element's atoms, and its marks are the means around their 10% and 90% points. Its count includes its share of the bonds, so a formally empty shell has one too.", "What a shell has below the lowest energy that is counted, as in the 2s bands of N, O and F, is left out, so its count can be short.", "Energies are from the valence-band top, and states are counted down to −12 eV. A shell may have gaps between its marks, so its centre is a mean and needn't be a level. Weight in a distant band can pull a mark far out, and the centre too.", "In reality the 5f states of U are much changed by spin–orbit coupling and by correlation, which are left out, so their figures are only a rough guide.", "The shares of the highest filled and the lowest empty state are means over any states that are degenerate with them. Those within 0.3 eV can differ, since a flatter band nearby can outweigh that state.", "The rest of the states lies in shells that aren't named, such as most elements' outer s, or in no orbital, as between the atoms. Most metals' empty p shells aren't projected on, so their neighbours' counts and shares take in part of that weight.", "The d shell of U is wide enough to take in part of the neighbours' states, so its weight in the filled states can be too high.", "The remaining notes are on the crystal's structure and ground state.", "Where empty 5f levels set the gap, that in r²SCAN+rVV10 can be far narrower than a hybrid functional's, and we haven't tested it against measurement.", "With spin–orbit coupling a gap in r²SCAN+rVV10 is usually too narrow, so it needn't be nearer the real one than the gap without."], "values": {"filled_shells": {"U 6d": {"electrons_per_atom": 1.8, "centre_eV": -2.71, "lower_mark_eV": -3.9, "upper_mark_eV": -1.0}, "U 5f": {"electrons_per_atom": 2.5, "centre_eV": -1.6, "lower_mark_eV": -3.1, "upper_mark_eV": -0.7}, "O 2p": {"electrons_per_atom": 4.3, "centre_eV": -3.06, "lower_mark_eV": -4.4, "upper_mark_eV": -1.1}, "Cl 3p": {"electrons_per_atom": 5.1, "centre_eV": -1.21, "lower_mark_eV": -2.6, "upper_mark_eV": -0.3}}, "shares_within_0.3_eV_of_the_valence_band_top_percent": {"Cl 3p": 96, "O 2p": 2, "U 5f": 1, "the rest": 1}, "shares_within_0.3_eV_of_the_conduction_band_bottom_percent": {"U 5f": 97, "Cl 3p": 2}, "shares_of_the_highest_filled_state_percent": {"Cl 3p": 88, "O 2p": 8, "U 5f": 1, "the rest": 4}, "shares_of_the_lowest_empty_state_percent": {"U 5f": 100}}, "structure": {"cell": {"a": 8.792, "c": 4.08}, "sites": [["U", "2a", 0, 0, 0], ["O", "2b", 0, 0, 0.5], ["Cl", "8h", 0.0736, 0.2713, 0]], "relaxed_in": "r²SCAN+rVV10", "starting_structure": "a calculated one, made by putting other elements into a structure from the Materials Project or the Crystallography Open Database and relaxing it with the learned potential PET-OMat"}, "ground_state": {"method": "r²SCAN+rVV10", "program": "our DFT code", "energy_above_hull_meV_per_atom": 25, "magnetic_order": "none"}, "run_times": {"this_property": ["Our DFT code, r²SCAN+rVV10 single point with density of states (6 atoms, 7×7×7 k-mesh, 15×15×15 k-mesh for the density of states): 14 s on 16 vCPUs (AMD EPYC)."]}}